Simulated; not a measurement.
{"material": "amorphous SiO₂/largely crystalline HfO₂ with an oxide layer of 75% Mo and 25% P", "family": "dipole layers between amorphous silica and largely crystalline hafnia", "design": {"dopant": "Mo", "codopant": "P", "share": 25}, "added_cations_1e14_per_cm2": {"Mo": 5.44, "P": 1.81}, "method": "Learned potentials made this structure. NEP89 quenched the two films, and PET-MAD relaxed them, and then, with every mass set to 25 u, melted the middle of the stack at 5000 K, held it at 3200 K for 4.5 ps, cooled it to 1400 K in 9 ps and then to 100 K, and relaxed it. r²SCAN at 500 eV (PAW, Γ point, dipole correction) then relaxed it for up to 12 steps, towards 0.12 eV/Å. Atoms tagged 0 stayed where the potentials put them, and those tagged 2 moved as one body. The undoped stacks' and crystalline oxides' values were calculated beforehand in the DFT code, with the same PAW files. A threshold shift is the vacuum step of a blank, which is the same stack with a layer of HfO₂, less this stack's. In trials with P alone, no chain of bonds joined the silica to the hafnia in 3 of 16 cells. The shift of such a cell is that of two separate faces with the oxide between them, and not of a bonded gate stack.", "check_against_measurements": "This method missed its check: for six elements, differences between mean shifts were 0.32 V off, where 0.25 was allowed and predicting no change gives 0.44. That supports a large change's direction, and not its size. The other quantities are unchecked. No measured shift was compared for Mo. No measured shift was compared for P.", "limits": "There is no silicon channel, gate metal or fixed charge, and the layer was put at the interface by hand. The potentials have no explicit long-range electrostatics. PET-MAD's energies favour large dipoles more than r²SCAN's do, so it probably exaggerates differences between layers. The slab's free faces can set its gap. The melt's height is fixed by an assumed volume for each oxide, which the added thickness mostly repeats.", "note": "This is one small glass. Its step scatters from glass to glass by 0.6 to 1.2 V, depending on the layer, so only the mean of many is a prediction. A state's shares are as the DFT code divides it among the atoms, and another division would give other shares.", "zero_of_the_shifts": "The blank only adds HfO₂ to HfO₂, which should shift nothing, yet its vacuum step lies 0.26 ± 0.05 V from that of the stack with no layer, for an unknown cause. So the zero of these shifts is unsure by about that much, and those from the blank were mostly more negative than the measured ones. This layer's mean shift is negative from the blank and positive from the stack with no layer, so the calculation doesn't show which way it moves a threshold.", "r2SCAN": {"vacuum_step_hafnia_less_silica_eV": -2.152, "slab_gap_eV": 2.505, "highest_filled_state_shares": {"Si": 0.04, "O": 0.95, "Hf": 0.0, "Mo": 0.01, "P": 0.0}, "lowest_empty_state_shares": {"Si": 0.0, "O": 0.4, "Hf": 0.06, "Mo": 0.53, "P": 0.0}, "threshold_shift_V": 0.911, "largest_force_left_eV_per_angstrom": 1.268, "dopants": {"Mo": {"effective_coordination_number": 4.11, "oxygen_bond_angstrom": 1.811, "share_of_its_oxygens_on_Si": 0.32, "share_of_its_oxygens_on_Hf": 0.39}, "P": {"effective_coordination_number": 3.94, "oxygen_bond_angstrom": 1.533, "share_of_its_oxygens_on_Si": 0.0, "share_of_its_oxygens_on_Hf": 0.88}}, "Si_O_Si_bridges": 43, "oxygens_on_one_Si": 10, "O_O_bonds": 0}, "structure_from_the_learned_potentials": {"cell_angstrom": [10.5, 10.5, 31.0], "elements": "Si Si O O O O Si Si O Si Si Si O O Si O O O O O Si Si Si O Si Si O O Si Si O Si O O O O O Si Si O O O O O O O O O O O Si O Si O O O Si O O O Si O O O O O O O O Si Si O O O O O Hf Hf Hf O O O Hf O O O O O Hf O Hf O Hf O O O O Hf O O Hf O Hf Hf Hf O O Hf Hf O Hf O O O O O Hf O O O O O Hf Hf Hf O Hf O Hf O O O O O O Hf O O O O O Hf O Hf O O O O Mo O O O O O O O O O O O P Mo Mo Mo O O Mo O Mo O O O P O O", "tags": "1110111010001000001010101001111100010000111001100100101001011110011001011121111112121222212121211222122211121122221211122121211222111122222211211111111111111111111111111111111", "positions_angstrom": [[2.466, 1.962, 14.674], [8.196, 1.02, 9.351], [1.734, 5.476, 9.347], [2.651, 1.291, 7.379], [2.821, 10.35, 11.201], [0.372, 0.42, 12.353], [6.497, 10.278, 12.549], [8.625, 1.405, 6.27], [10.37, 5.883, 10.866], [2.862, 2.906, 7.31], [1.826, 6.92, 8.663], [10.411, 3.842, 6.22], [6.518, 8.657, 12.633], [6.499, 3.457, 7.543], [7.624, 4.631, 7.587], [4.256, 3.054, 6.388], [7.015, 5.874, 6.763], [8.949, 10.359, 5.847], [8.072, 0.19, 12.304], [7.37, 8.236, 5.722], [1.888, 10.32, 12.519], [3.783, 0.12, 7.417], [5.016, 5.019, 11.626], [3.461, 9.398, 6.386], [9.531, 10.31, 11.652], [7.291, 8.768, 8.928], [8.755, 1.414, 7.913], [9.45, 0.62, 17.157], [2.779, 4.519, 9.987], [7.446, 3.943, 10.411], [7.761, 2.386, 10.089], [6.072, 7.768, 11.377], [2.096, 7.242, 5.516], [6.136, 8.044, 8.038], [7.091, 1.838, 5.784], [4.103, 4.568, 12.889], [9.135, 4.276, 7.133], [0.604, 6.722, 6.004], [6.324, 7.329, 6.574], [3.176, 3.6, 8.768], [5.974, 0.152, 14.042], [4.687, 8.339, 10.713], [5.93, 3.855, 10.975], [7.843, 4.937, 9.151], [9.776, 2.42, 5.638], [7.299, 7.938, 10.303], [1.487, 7.789, 10.055], [1.421, 3.504, 6.803], [3.222, 7.095, 7.839], [10.205, 4.181, 13.14], [3.409, 7.758, 6.361], [8.639, 8.682, 7.969], [9.567, 5.296, 12.156], [4.869, 7.239, 5.852], [5.422, 0.193, 11.341], [10.0, 7.893, 5.739], [8.78, 8.806, 6.32], [9.062, 2.329, 15.042], [7.026, 10.352, 9.176], [1.85, 5.96, 12.604], [2.466, 4.415, 12.751], [2.219, 3.717, 11.283], [4.025, 5.444, 10.429], [5.224, 0.85, 7.192], [3.758, 9.966, 8.878], [9.804, 6.713, 12.994], [5.948, 6.284, 11.94], [0.204, 5.249, 5.383], [0.657, 6.54, 7.621], [4.2, 9.885, 10.494], [5.748, 2.313, 6.671], [9.443, 0.386, 10.149], [0.222, 4.198, 20.203], [3.79, 3.103, 21.441], [7.92, 2.574, 25.611], [0.936, 9.402, 21.928], [5.573, 4.291, 21.351], [2.108, 4.309, 21.249], [2.376, 7.869, 21.091], [5.271, 4.593, 19.419], [9.13, 8.152, 17.934], [2.67, 6.079, 25.605], [9.397, 8.04, 21.474], [10.361, 2.577, 25.554], [2.4, 5.05, 19.462], [7.922, 6.073, 25.606], [2.663, 9.578, 25.609], [10.315, 7.83, 23.597], [9.066, 7.826, 25.184], [4.999, 1.666, 18.091], [6.479, 9.574, 24.084], [9.14, 6.14, 21.821], [9.067, 0.823, 25.186], [7.686, 8.073, 20.39], [7.592, 4.321, 23.795], [6.389, 2.499, 22.027], [9.134, 10.155, 21.469], [3.813, 0.826, 25.184], [5.065, 0.824, 23.599], [7.594, 0.822, 23.798], [0.799, 4.412, 18.165], [5.066, 7.824, 23.597], [3.813, 7.827, 25.181], [3.816, 4.326, 25.186], [5.678, 7.874, 21.305], [6.507, 9.68, 22.047], [3.916, 5.294, 17.15], [1.23, 6.079, 24.078], [4.066, 3.317, 17.212], [3.977, 6.455, 21.132], [6.48, 6.073, 24.083], [7.593, 7.826, 23.796], [5.065, 4.325, 23.601], [10.317, 0.826, 23.598], [1.04, 2.639, 22.014], [10.362, 6.078, 25.551], [3.973, 6.24, 18.874], [8.323, 4.958, 15.212], [2.718, 7.783, 19.223], [2.343, 7.83, 23.79], [2.344, 0.829, 23.793], [5.342, 0.633, 20.295], [6.478, 2.572, 24.084], [7.504, 0.897, 21.349], [1.227, 9.579, 24.079], [0.003, 1.002, 19.672], [3.936, 0.793, 21.695], [10.357, 9.579, 25.554], [1.23, 2.578, 24.081], [2.668, 2.578, 25.61], [7.276, 1.669, 19.392], [7.309, 6.074, 18.11], [6.341, 6.076, 22.01], [2.235, 3.078, 17.892], [5.104, 9.574, 25.552], [9.066, 4.323, 25.182], [5.11, 2.574, 25.558], [5.112, 6.078, 25.557], [7.915, 9.575, 25.617], [2.344, 4.328, 23.795], [1.475, 6.115, 21.97], [9.319, 4.214, 21.574], [10.316, 4.324, 23.596], [7.12, 8.155, 18.23], [9.108, 2.113, 21.639], [3.755, 2.43, 15.499], [0.417, 4.256, 16.189], [2.648, 0.703, 13.642], [9.634, 3.92, 14.933], [8.225, 4.591, 11.666], [6.393, 8.338, 16.345], [0.885, 9.023, 17.612], [6.41, 3.621, 17.263], [6.491, 10.107, 18.324], [3.87, 9.214, 21.57], [2.176, 0.777, 20.938], [9.091, 3.978, 18.155], [5.443, 7.656, 19.279], [0.53, 6.483, 17.882], [0.184, 7.964, 19.877], [0.086, 7.867, 18.301], [0.288, 0.838, 21.302], [0.271, 10.447, 16.38], [0.679, 7.369, 11.812], [1.666, 8.69, 12.75], [4.169, 10.113, 16.257], [7.395, 4.366, 18.482], [4.285, 8.223, 14.366], [5.247, 9.303, 15.236], [7.582, 4.231, 20.446], [9.898, 8.721, 11.502], [10.17, 9.621, 15.044], [6.009, 0.92, 18.894], [2.005, 3.314, 13.862], [1.338, 1.346, 15.731]]}, "structure_after_r2SCAN": {"cell_angstrom": [10.5, 10.5, 31.0], "elements": "Si Si O O O O Si Si O Si Si Si O O Si O O O O O Si Si Si O Si Si O O Si Si O Si O O O O O Si Si O O O O O O O O O O O Si O Si O O O Si O O O Si O O O O O O O O Si Si O O O O O Hf Hf Hf O O O Hf O O O O O Hf O Hf O Hf O O O O Hf O O Hf O Hf Hf Hf O O Hf Hf O Hf O O O O O Hf O O O O O Hf Hf Hf O Hf O Hf O O O O O O Hf O O O O O Hf O Hf O O O O Mo O O O O O O O O O O O P Mo Mo Mo O O Mo O Mo O O O P O O", "tags": "1110111010001000001010101001111100010000111001100100101001011110011001011121111112121222212121211222122211121122221211122121211222111122222211211111111111111111111111111111111", "positions_angstrom": [[2.606, 2.144, 14.644], [8.191, 1.028, 9.346], [1.78, 5.507, 9.397], [2.651, 1.291, 7.379], [2.859, 10.494, 11.179], [0.409, 0.576, 12.277], [6.524, 10.434, 12.463], [8.625, 1.405, 6.27], [10.314, 6.107, 10.727], [2.862, 2.906, 7.31], [1.826, 6.92, 8.663], [10.411, 3.842, 6.22], [6.521, 8.814, 12.639], [6.499, 3.457, 7.543], [7.624, 4.631, 7.587], [4.256, 3.054, 6.388], [7.015, 5.874, 6.763], [8.949, 10.359, 5.847], [8.107, 0.319, 12.266], [7.37, 8.236, 5.722], [1.914, 10.469, 12.483], [3.783, 0.12, 7.417], [5.068, 5.098, 11.646], [3.461, 9.398, 6.386], [9.567, 10.409, 11.635], [7.291, 8.768, 8.928], [8.755, 1.414, 7.913], [9.302, 0.816, 17.127], [2.856, 4.548, 9.982], [7.47, 3.959, 10.425], [7.758, 2.398, 10.09], [6.081, 7.866, 11.415], [2.096, 7.242, 5.516], [6.136, 8.044, 8.038], [7.091, 1.838, 5.784], [4.121, 4.702, 12.904], [9.135, 4.276, 7.133], [0.604, 6.722, 6.004], [6.324, 7.329, 6.574], [3.176, 3.6, 8.768], [5.973, 0.441, 13.908], [4.685, 8.418, 10.768], [5.982, 3.898, 11.064], [7.843, 4.937, 9.151], [9.776, 2.42, 5.638], [7.296, 7.979, 10.327], [1.509, 7.867, 10.02], [1.421, 3.504, 6.803], [3.222, 7.095, 7.839], [10.448, 4.218, 12.806], [3.409, 7.758, 6.361], [8.639, 8.682, 7.969], [9.635, 5.386, 12.006], [4.869, 7.239, 5.852], [5.451, 0.299, 11.251], [10.0, 7.893, 5.739], [8.78, 8.806, 6.32], [9.869, 2.145, 14.798], [7.026, 10.352, 9.176], [1.916, 6.089, 12.506], [2.492, 4.546, 12.711], [2.327, 3.753, 11.29], [4.122, 5.465, 10.39], [5.224, 0.85, 7.192], [3.758, 9.966, 8.878], [9.899, 6.706, 12.967], [5.975, 6.379, 11.982], [0.204, 5.249, 5.383], [0.657, 6.54, 7.621], [4.209, 9.956, 10.477], [5.748, 2.313, 6.671], [9.463, 0.4, 10.106], [0.446, 4.817, 19.919], [3.991, 3.71, 21.167], [8.118, 3.203, 25.321], [1.135, 10.017, 21.624], [5.777, 4.906, 21.07], [2.327, 4.939, 20.961], [2.598, 8.463, 20.753], [5.482, 5.166, 19.141], [9.342, 8.536, 17.689], [2.868, 6.708, 25.315], [9.648, 8.646, 21.168], [10.56, 3.206, 25.264], [2.622, 5.645, 19.173], [8.12, 6.702, 25.316], [2.862, 10.207, 25.318], [10.514, 8.459, 23.307], [9.265, 8.455, 24.894], [5.205, 2.198, 17.77], [6.678, 10.203, 23.794], [9.348, 6.761, 21.543], [9.266, 1.452, 24.896], [7.909, 8.695, 20.148], [7.791, 4.95, 23.504], [6.581, 3.105, 21.742], [9.357, 10.786, 21.108], [4.012, 1.454, 24.894], [5.264, 1.453, 23.309], [7.793, 1.451, 23.508], [1.006, 4.959, 17.884], [5.265, 8.452, 23.307], [4.012, 8.456, 24.891], [4.014, 4.955, 24.895], [5.884, 8.49, 21.021], [6.706, 10.319, 21.758], [4.152, 5.826, 16.835], [1.428, 6.708, 23.788], [4.283, 3.835, 16.885], [4.167, 7.032, 20.845], [6.678, 6.702, 23.793], [7.792, 8.454, 23.506], [5.264, 4.953, 23.311], [10.516, 1.454, 23.308], [1.232, 3.266, 21.726], [10.561, 6.707, 25.261], [4.196, 6.801, 18.538], [8.504, 4.489, 14.817], [2.977, 8.373, 18.898], [2.542, 8.458, 23.5], [2.543, 1.457, 23.502], [5.542, 1.258, 19.995], [6.677, 3.2, 23.794], [7.717, 1.521, 21.041], [1.426, 10.208, 23.788], [0.227, 1.712, 19.398], [4.154, 1.405, 21.399], [10.556, 10.208, 25.263], [1.429, 3.206, 23.79], [2.867, 3.207, 25.32], [7.458, 2.307, 19.082], [7.5, 6.607, 17.862], [6.546, 6.698, 21.725], [2.477, 3.664, 17.628], [5.303, 10.203, 25.261], [9.265, 4.952, 24.891], [5.309, 3.203, 25.268], [5.311, 6.707, 25.267], [8.114, 10.203, 25.326], [2.543, 4.956, 23.504], [1.673, 6.738, 21.686], [9.532, 4.836, 21.278], [10.515, 4.952, 23.305], [7.365, 8.713, 18.001], [9.292, 2.744, 21.375], [3.936, 2.726, 15.293], [0.512, 4.602, 15.915], [2.662, 0.876, 13.61], [10.042, 3.852, 14.613], [8.283, 4.634, 11.646], [6.583, 8.751, 16.156], [1.026, 9.572, 17.3], [6.603, 4.171, 16.984], [6.718, 10.67, 18.097], [4.075, 9.82, 21.256], [2.38, 1.4, 20.674], [9.285, 4.521, 17.927], [5.682, 8.193, 19.021], [0.82, 7.009, 17.562], [0.443, 8.489, 19.58], [0.332, 8.382, 17.994], [0.504, 1.473, 21.017], [0.156, 10.968, 16.128], [0.723, 7.496, 11.776], [1.7, 8.84, 12.717], [4.304, 10.44, 16.248], [7.58, 4.903, 18.217], [4.285, 8.503, 14.393], [5.294, 9.631, 15.143], [7.787, 4.825, 20.19], [9.894, 8.814, 11.561], [10.158, 9.953, 14.87], [6.219, 1.499, 18.597], [2.0, 3.492, 13.892], [1.619, 1.611, 15.831]]}, "run_times": ["melt and quench of 2 cells with the learned potential PET-MAD, 64 runs (175 atoms): 2,249 to 5,786 s each on 4 vCPUs (AMD EPYC, Intel Xeon).", "r²SCAN relaxation, 127 runs (175 atoms): 171 to 1,363 s each on 16 vCPUs (AMD EPYC, Intel Xeon).", "HSE06 single point, 3 runs (175 atoms): 626 to 751 s each on 16 vCPUs (AMD EPYC).", "r²SCAN relaxation (175 atoms): 1,046 s on 16 vCPUs (Intel Xeon)."]}